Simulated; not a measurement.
{"formula": "Zr3PdPt2Zn2In", "space_group": "Amm2", "property": "plasma frequency and Fermi velocity", "method": {"name": "r²SCAN", "program": "The DFT code and BoltzTraP2 26.3.1", "known_error": "In our tests on 28 metals, its plasma frequencies missed the measured ones by 13% in the median and were mostly too high, most of all in the magnets Fe and FeSn, at 1.7 and 2.6 times the measured."}, "notes": ["BoltzTraP2 interpolated the bands from 228 irreducible k-points. The sums over the Fermi surface are at 300 K, without spin–orbit coupling. The plasma frequency is Drude's, unscreened. All electrons are taken to have one mean free path λ, which isn't calculated. Correlations that make electrons heavier are left out."], "structure": {"cell": {"a": 3.504, "b": 12.627, "c": 7.35}, "sites": [["Zr", "2a", 0, 0, 0], ["Zr", "4d", 0, 0.2076, 0.4087], ["Pd", "2a", 0, 0, 0.6263], ["Pt", "4e", 0.5, 0.1672, 0.1021], ["Zn", "4e", 0.5, 0.1352, 0.7383], ["In", "2b", 0.5, 0, 0.3508]], "relaxed_in": "r²SCAN", "starting_structure": "a calculated one from the Open Quantum Materials Database"}, "values": {"plasma_frequency_eV": 3.41, "rms_fermi_velocity_1e5_m_per_s": 3.87, "resistivity_times_mean_free_path_1e-16_ohm_m2": 18.0, "lowest_plasma_frequency_eV": 1.97, "highest_plasma_frequency_eV": 5.1, "resistivity_times_mean_free_path_along_best_axis_1e-16_ohm_m2": 9.17, "resistivity_times_mean_free_path_along_worst_axis_1e-16_ohm_m2": 38.8}, "ground_state": {"method": "r²SCAN", "program": "dft", "energy_above_hull_meV_per_atom": 0, "magnetic_order": "none"}, "notes_on_the_results": {"notes": ["The plasma frequency is 5.10 eV along a, 2.21 along b and 1.97 along c, with a root mean square of 3.41. On their own k-mesh, these sums have 0.53 states per eV and atom at the Fermi level.", "The resistivity times λ is 9.17 × 10⁻¹⁶ Ω m² along a, 31.5 along b and 38.8 along c, with a harmonic mean of 18.0."]}, "run_times": {"this_property": ["r²SCAN single point with band energies (9 atoms, 288 k-points, bands at 92 k-points): 35 s on 4 vCPUs (AMD EPYC).", "r²SCAN single point with band energies, 2 runs (9 atoms, 288 k-points): 17 s (bands at 228 k-points) and 29 s (bands at 320 k-points) on 16 vCPUs (AMD EPYC).", "BoltzTraP2, band interpolation and Boltzmann transport, 2 runs (9 atoms, 5 bands): 3 s (92 irreducible k-points) and 3 s (228 irreducible k-points) on 4 vCPUs (AMD EPYC).", "Together these used 15 vCPU-minutes."]}}